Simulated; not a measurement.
{"material": "amorphous Al₀.₈Zn₀.₂O₁.₄ on 4H-SiC", "family": "amorphous insulators on GaN and silicon carbide", "design": {"channel": "4H-SiC", "host": "Al", "guest": "Zn", "share": 0.2, "nitrogen": 0}, "what": "one cell of amorphous Al₀.₈Zn₀.₂O₁.₄", "formula": "Al44Zn11O77", "method": "Quenched from the melt with the learned potential PET-MAD, which also gave the vibrations, and relaxed with its cell in r²SCAN (our DFT code). The gap with vibrations is from one snapshot, so its difference from the gap at rest is noisy. A gap is at Γ. It passes over one filled level for every 20 anions, and up to as many empty ones that are spread over fewer than ten atoms. Our DFT code is version 0.2.0, and VASP is version 6.6.1, in our patched build r10. PET-MAD gives forces in two ways, as the gradient of its energy and by a quicker direct prediction, which needn't agree with it. This cell was quenched with the gradient, and the glasses in the method's own check against measurements with the direct forces. The optical permittivity is from r²SCAN in VASP.", "check_against_measurements": {"summary": "Barriers for holes were compared with 18 photoemission values from three groups, mostly of simple oxides on GaN. A change of insulator within one group's values was 0.63 eV off, against 1.03 eV for predicting no change, but among the metal oxides alone it was hardly better than predicting no change. Barriers for electrons failed the same check (1.6 eV off, no better than no change), and oxynitrides, the interface's own dipole and the other properties are unchecked.", "properties": {"barrier for holes": {"bar": "missed, with an error in a change of 0.63 eV, where 0.5 was allowed and predicting no change gives 1.03", "least_change_taken_as_resolved": "0.65 eV"}}, "failed": {"barrier for electrons": "an error in a change of 1.63 eV, against a bar of 0.50 and 1.60 for predicting no change"}}, "known_limit": "Against 12 measured cases on GaN and SiC, ten of this method's conduction edges were within about 0.8 eV, as often high as low. MgO's was about 3 eV too low, and that of an oxide of Al and Ti 1.5 eV too high. So a change in the barrier for electrons between insulators was no better than predicting none.", "caveats": ["By our own rule, a cell is partly crystallised if its cations' strongest Bragg peak is over half a perfect crystal's. Glassy ones have 0.15 to 0.4 of it, and some lie between.", "The hybrid's gaps of these glasses can miss those of real films by about 2 eV either way. Silica's is 9.9 eV against a measured 8.9 (Afanas'ev and Stesmans, 2000), and MgO's barriers on GaN are 2.3 eV for holes and 0.1 for electrons, against a measured 1.2 and 2.8 (Supardan and colleagues, 2019)."], "quench_ps": 14.1, "partly_crystallised": false, "density_g_cm3": 3.183, "optical_permittivity_zz": 2.725, "gap_ev": {"r2scan": 3.643, "hse06": 4.827, "dielectric_dependent_pbe0": 6.745, "dielectric_dependent_pbe0_with_vibrations": 6.387}, "cations": {"Al": {"anions_around": 4.295, "median_bond_angstrom": 1.781}, "Zn": {"anions_around": 3.818, "median_bond_angstrom": 1.973}}, "largest_force_left_ev_angstrom": 0.031, "structure_from_learned_potential": {"lattice_angstrom": [[11.798, 0.0, 0.0], [0.0, 11.798, 0.0], [0.0, 0.0, 11.798]], "sites_fractional": [["Al", 0.7817, 0.5689, 0.7971], ["Al", 0.5014, 0.425, 0.1473], ["O", 0.9568, 0.5329, 0.1235], ["O", 0.0051, 0.7848, 0.5916], ["O", 0.3996, 0.6104, 0.4743], ["O", 0.2564, 0.5561, 0.2989], ["Zn", 0.1339, 0.8347, 0.3925], ["Al", 0.7368, 0.1896, 0.7951], ["Al", 0.1432, 0.22, 0.6738], ["O", 0.4476, 0.5505, 0.6919], ["O", 0.2644, 0.311, 0.7139], ["Al", 0.4213, 0.0322, 0.8985], ["O", 0.6142, 0.5912, 0.3434], ["Zn", 0.3335, 0.8978, 0.7131], ["O", 0.4469, 0.3872, 0.8589], ["O", 0.1371, 0.9532, 0.517], ["Al", 0.3108, 0.5951, 0.1622], ["O", 0.9444, 0.2231, 0.2938], ["Al", 0.8894, 0.2151, 0.4388], ["O", 0.0431, 0.515, 0.9227], ["O", 0.789, 0.0628, 0.8533], ["O", 0.8011, 0.6017, 0.9394], ["O", 0.7919, 0.8165, 0.5214], ["Al", 0.2688, 0.0317, 0.2723], ["O", 0.5632, 0.375, 0.2756], ["O", 0.2005, 0.5158, 0.1027], ["O", 0.3928, 0.1115, 0.0166], ["Zn", 0.5867, 0.4838, 0.6431], ["Al", 0.3458, 0.7537, 0.9468], ["O", 0.631, 0.1899, 0.6923], ["O", 0.8726, 0.2232, 0.7408], ["Zn", 0.9404, 0.7713, 0.2091], ["Al", 0.48, 0.0882, 0.1334], ["O", 0.9749, 0.0932, 0.1264], ["O", 0.1451, 0.867, 0.7349], ["Al", 0.4204, 0.67, 0.6119], ["Zn", 0.6185, 0.253, 0.5379], ["Al", 0.9193, 0.3464, 0.6667], ["Al", 0.7494, 0.7332, 0.0134], ["Zn", 0.8656, 0.4149, 0.1758], ["O", 0.0709, 0.097, 0.7142], ["O", 0.1074, 0.6017, 0.6918], ["Al", 0.1123, 0.0927, 0.4705], ["Al", 0.1535, 0.7381, 0.626], ["O", 0.9713, 0.8153, 0.3531], ["Al", 0.6728, 0.2722, 0.0552], ["Al", 0.6577, 0.4491, 0.366], ["Al", 0.5007, 0.11, 0.7034], ["O", 0.3075, 0.747, 0.6586], ["Al", 0.2838, 0.2178, 0.095], ["O", 0.8154, 0.6897, 0.7176], ["Zn", 0.9442, 0.6068, 0.6465], ["O", 0.1852, 0.0907, 0.1126], ["O", 0.2461, 0.2812, 0.9571], ["Al", 0.1887, 0.8033, 0.1449], ["O", 0.1236, 0.8785, 0.036], ["O", 0.5568, 0.0319, 0.837], ["O", 0.428, 0.6367, 0.9169], ["O", 0.664, 0.6938, 0.1225], ["O", 0.7003, 0.8408, 0.9321], ["O", 0.8896, 0.7463, 0.0681], ["Al", 0.9452, 0.6194, 0.9905], ["O", 0.8022, 0.4414, 0.3268], ["Al", 0.4458, 0.2649, 0.2884], ["Al", 0.0772, 0.1729, 0.2164], ["Zn", 0.2146, 0.3833, 0.2975], ["Al", 0.6837, 0.9498, 0.8414], ["Al", 0.5236, 0.6724, 0.4267], ["O", 0.3433, 0.3255, 0.3765], ["O", 0.6288, 0.4157, 0.5092], ["Zn", 0.1554, 0.4144, 0.9833], ["Al", 0.1246, 0.6155, 0.8469], ["O", 0.6759, 0.2738, 0.9031], ["O", 0.8671, 0.473, 0.7193], ["O", 0.9729, 0.1164, 0.5023], ["O", 0.3827, 0.1416, 0.7974], ["O", 0.5855, 0.1861, 0.129], ["O", 0.0485, 0.4665, 0.324], ["Al", 0.9261, 0.4686, 0.4125], ["O", 0.9144, 0.6002, 0.4805], ["O", 0.0212, 0.9962, 0.9021], ["O", 0.2108, 0.7299, 0.8919], ["Zn", 0.6342, 0.8742, 0.555], ["Al", 0.9354, 0.0672, 0.7928], ["Al", 0.823, 0.8315, 0.6694], ["Zn", 0.3226, 0.3011, 0.5336], ["O", 0.0994, 0.699, 0.1971], ["O", 0.5293, 0.1632, 0.3697], ["O", 0.1497, 0.1036, 0.3285], ["O", 0.91, 0.3503, 0.5117], ["Al", 0.5936, 0.4001, 0.8922], ["O", 0.9162, 0.9466, 0.703], ["O", 0.0068, 0.7172, 0.8798], ["Al", 0.0934, 0.8412, 0.8854], ["O", 0.1601, 0.2905, 0.1746], ["Al", 0.5646, 0.6636, 0.2144], ["O", 0.243, 0.5064, 0.8177], ["O", 0.179, 0.6997, 0.48], ["Al", 0.0734, 0.0199, 0.0392], ["O", 0.3687, 0.8936, 0.8844], ["O", 0.3149, 0.7354, 0.0995], ["O", 0.6939, 0.9002, 0.7027], ["O", 0.2166, 0.8924, 0.258], ["Al", 0.0857, 0.5506, 0.2022], ["O", 0.8071, 0.2746, 0.1148], ["Al", 0.1824, 0.4525, 0.6837], ["O", 0.3636, 0.142, 0.2225], ["Al", 0.2563, 0.5772, 0.4463], ["Al", 0.3906, 0.5297, 0.8279], ["O", 0.2342, 0.4649, 0.5442], ["O", 0.587, 0.971, 0.4241], ["Al", 0.6653, 0.0935, 0.3581], ["O", 0.4985, 0.764, 0.3117], ["O", 0.7422, 0.1847, 0.449], ["O", 0.6507, 0.493, 0.793], ["O", 0.4561, 0.1923, 0.5712], ["O", 0.7557, 0.065, 0.2499], ["O", 0.3898, 0.3304, 0.1471], ["O", 0.5472, 0.7328, 0.5591], ["O", 0.3713, 0.9868, 0.384], ["O", 0.0661, 0.3504, 0.6877], ["Al", 0.3379, 0.2788, 0.8399], ["Al", 0.8537, 0.1524, 0.1919], ["O", 0.4492, 0.9871, 0.6217], ["Al", 0.4876, 0.912, 0.3165], ["Al", 0.914, 0.7518, 0.4712], ["O", 0.502, 0.9548, 0.1807], ["O", 0.458, 0.5661, 0.1664], ["Al", 0.0531, 0.9462, 0.6423], ["O", 0.1984, 0.1893, 0.5412], ["Al", 0.4563, 0.0655, 0.4822], ["O", 0.6053, 0.4114, 0.0422]]}, "structure_after_r2scan": {"lattice_angstrom": [[11.819, -0.14, 0.122], [-0.14, 11.524, 0.081], [0.122, 0.081, 12.024]], "sites_fractional": [["Al", 0.7861, 0.5651, 0.801], ["Al", 0.5053, 0.429, 0.145], ["O", 0.9584, 0.5284, 0.124], ["O", 0.0101, 0.7827, 0.588], ["O", 0.403, 0.6078, 0.4754], ["O", 0.2623, 0.5593, 0.3003], ["Zn", 0.1312, 0.832, 0.3904], ["Al", 0.7361, 0.1875, 0.7957], ["Al", 0.1445, 0.2184, 0.6684], ["O", 0.4517, 0.5511, 0.6927], ["O", 0.2632, 0.3077, 0.7146], ["Al", 0.422, 0.034, 0.9007], ["O", 0.6194, 0.5946, 0.3407], ["Zn", 0.3304, 0.8967, 0.7181], ["O", 0.4471, 0.3862, 0.8573], ["O", 0.1332, 0.9546, 0.5136], ["Al", 0.3144, 0.5984, 0.1644], ["O", 0.94, 0.2234, 0.2884], ["Al", 0.8861, 0.2169, 0.4341], ["O", 0.0458, 0.5083, 0.9268], ["O", 0.7876, 0.0582, 0.8524], ["O", 0.8041, 0.5955, 0.9417], ["O", 0.7941, 0.8216, 0.5258], ["Al", 0.2713, 0.0313, 0.2886], ["O", 0.5644, 0.3783, 0.2721], ["O", 0.2018, 0.5197, 0.1073], ["O", 0.3918, 0.1084, 0.0195], ["Zn", 0.5952, 0.4928, 0.644], ["Al", 0.3433, 0.7523, 0.947], ["O", 0.6322, 0.1943, 0.6943], ["O", 0.8733, 0.2185, 0.7382], ["Zn", 0.9394, 0.7705, 0.2083], ["Al", 0.4758, 0.0865, 0.1346], ["O", 0.9691, 0.083, 0.1295], ["O", 0.1467, 0.8651, 0.7326], ["Al", 0.4222, 0.6688, 0.6094], ["Zn", 0.6223, 0.2595, 0.543], ["Al", 0.9213, 0.3442, 0.6629], ["Al", 0.7548, 0.7297, 0.0138], ["Zn", 0.8734, 0.4029, 0.1856], ["O", 0.0696, 0.0929, 0.7088], ["O", 0.1082, 0.5998, 0.6921], ["Al", 0.1076, 0.0962, 0.4673], ["Al", 0.1574, 0.7367, 0.6222], ["O", 0.9684, 0.8165, 0.3506], ["Al", 0.6749, 0.2723, 0.0528], ["Al", 0.6585, 0.4498, 0.3645], ["Al", 0.5001, 0.1128, 0.7048], ["O", 0.3093, 0.746, 0.6544], ["Al", 0.2826, 0.2183, 0.0941], ["O", 0.8148, 0.6877, 0.7187], ["Zn", 0.9457, 0.6086, 0.6454], ["O", 0.1747, 0.0989, 0.1023], ["O", 0.2492, 0.2842, 0.9595], ["Al", 0.1893, 0.8089, 0.1427], ["O", 0.1242, 0.8792, 0.0325], ["O", 0.5573, 0.0322, 0.8384], ["O", 0.4262, 0.6357, 0.9178], ["O", 0.6706, 0.6972, 0.1264], ["O", 0.7025, 0.8329, 0.9286], ["O", 0.8941, 0.7444, 0.0677], ["Al", 0.9474, 0.6139, 0.9921], ["O", 0.8035, 0.439, 0.3295], ["Al", 0.4437, 0.2669, 0.287], ["Al", 0.076, 0.1686, 0.2106], ["Zn", 0.2172, 0.3843, 0.2934], ["Al", 0.6799, 0.945, 0.8415], ["Al", 0.5293, 0.67, 0.4273], ["O", 0.3418, 0.3266, 0.374], ["O", 0.6283, 0.4244, 0.5084], ["Zn", 0.1546, 0.412, 0.9949], ["Al", 0.1248, 0.6113, 0.8451], ["O", 0.6776, 0.2724, 0.9032], ["O", 0.8699, 0.4697, 0.7211], ["O", 0.9683, 0.1183, 0.4967], ["O", 0.384, 0.1423, 0.8004], ["O", 0.5839, 0.1855, 0.1278], ["O", 0.0465, 0.4697, 0.3243], ["Al", 0.9247, 0.4719, 0.4133], ["O", 0.911, 0.6022, 0.4833], ["O", 0.0192, 0.9954, 0.8997], ["O", 0.2103, 0.7282, 0.8918], ["Zn", 0.6364, 0.8781, 0.5552], ["Al", 0.934, 0.0641, 0.7904], ["Al", 0.8151, 0.8314, 0.6716], ["Zn", 0.3254, 0.307, 0.5305], ["O", 0.0975, 0.7029, 0.1987], ["O", 0.523, 0.1643, 0.368], ["O", 0.1468, 0.1048, 0.3259], ["O", 0.9093, 0.3509, 0.5111], ["Al", 0.5923, 0.3981, 0.8915], ["O", 0.9157, 0.9407, 0.7042], ["O", 0.007, 0.7126, 0.8786], ["Al", 0.0948, 0.84, 0.8844], ["O", 0.1582, 0.295, 0.1736], ["Al", 0.5676, 0.67, 0.2168], ["O", 0.2446, 0.506, 0.813], ["O", 0.184, 0.7002, 0.4788], ["Al", 0.0673, 0.0201, 0.0347], ["O", 0.3666, 0.8939, 0.8834], ["O", 0.3143, 0.74, 0.0973], ["O", 0.6873, 0.8996, 0.7036], ["O", 0.2187, 0.894, 0.257], ["Al", 0.0836, 0.5516, 0.2011], ["O", 0.8075, 0.2698, 0.1121], ["Al", 0.1847, 0.4523, 0.6833], ["O", 0.3585, 0.1404, 0.2219], ["Al", 0.2606, 0.5771, 0.4447], ["Al", 0.3918, 0.5306, 0.8263], ["O", 0.2379, 0.4648, 0.5456], ["O", 0.5823, 0.9736, 0.4297], ["Al", 0.6589, 0.0986, 0.3587], ["O", 0.5, 0.7645, 0.3165], ["O", 0.7376, 0.1902, 0.4461], ["O", 0.6522, 0.493, 0.7924], ["O", 0.4586, 0.1982, 0.5727], ["O", 0.7483, 0.0608, 0.2543], ["O", 0.3905, 0.333, 0.1476], ["O", 0.5528, 0.7299, 0.5571], ["O", 0.3683, 0.9859, 0.3943], ["O", 0.067, 0.349, 0.6812], ["Al", 0.3341, 0.2798, 0.8392], ["Al", 0.8496, 0.146, 0.1915], ["O", 0.4475, 0.9891, 0.6258], ["Al", 0.4845, 0.9136, 0.3242], ["Al", 0.914, 0.7565, 0.4731], ["O", 0.4964, 0.9535, 0.1891], ["O", 0.4614, 0.572, 0.1659], ["Al", 0.0529, 0.9416, 0.6413], ["O", 0.1983, 0.1909, 0.5366], ["Al", 0.4546, 0.0678, 0.4882], ["O", 0.6056, 0.4122, 0.038]]}, "run_times": ["r²SCAN and HSE06 on the channel's crystal in our DFT code (8 atoms): 8 s on 16 vCPUs (Intel Xeon).", "melt and quench of the insulator on the channel with PET-MAD, 10 runs (300 atoms): 749 to 1,697 s each on 16 vCPUs (AMD EPYC, Intel Xeon).", "r²SCAN relaxation of the stack in our DFT code, 10 runs (396 atoms): 155 to 373 s each on 16 vCPUs (AMD EPYC, Intel Xeon).", "melt, quench and vibrations of the glass with PET-MAD, on its energy's gradient, 6 runs (132 atoms): 2,473 to 5,121 s each on 4 vCPUs (AMD EPYC, Intel Xeon).", "r²SCAN relaxation of the glass in our DFT code, 6 runs (132 atoms): 145 to 935 s each on 16 vCPUs (AMD EPYC, Intel Xeon).", "levels of the glass in our DFT code, once with HSE06 and twice with dielectric-dependent PBE0, 6 runs (132 atoms): 199 to 347 s each on 16 vCPUs (AMD EPYC, Intel Xeon)."]}